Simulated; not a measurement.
{"formula": "RbCu2MoBr8", "space_group": "P-1", "property": "Bader charges", "method": {"name": "r²SCAN+U+rVV10 (U = 2.7 eV on Mo), with Bader's analysis of the density", "program": "our DFT code", "known_error": "In our tests on over 100 crystals, our DFT code's and VASP's mean charges of an element differed by 0.01 e in the median, and by about 0.3 e at most, in perchlorates, where our DFT code's match a calculation with all the electrons."}, "notes": ["Sites are numbered by element in the order of the structure's list, and are given only where an element's atoms differ by 0.05 e or more.", "A Bader charge is not an oxidation state: in a salt it's usually smaller, and in an alloy it also counts how the atoms share the space.", "Our own script averages the atoms' charges, and gives any maximum of the density on a bond between two like atoms of a non-metal or metalloid to those atoms.", "The remaining notes are on the crystal's structure and ground state.", "r²SCAN binds monovalent Cu in halides too weakly against divalent Cu and the metal, by 0.3 to 0.5 eV for each Cu atom in our tests against measurement. So it makes the real CuCl, CuBr and CuI unstable, and halides with less Cu too stable.", "r²SCAN+U+rVV10 can choose the wrong magnetic order, or give one to a crystal that really has none."], "caution": "The crystal's structure or ground state is in some doubt; see the notes after the results.", "structure": {"cell": {"a": 6.313, "b": 6.797, "c": 8.932, "alpha": 107.2, "beta": 100.41, "gamma": 86.08}, "sites": [["Rb", "1a", 0, 0, 0], ["Cu", "2i", 0.5636, 0.5044, 0.2063], ["Mo", "1g", 0, 0.5, 0.5], ["Br", "2i", 0.1383, 0.5101, 0.2408], ["Br", "2i", 0.2847, 0.7678, 0.6787], ["Br", "2i", 0.2952, 0.2288, 0.5519], ["Br", "2i", 0.5082, 0.7538, 0.0548]], "relaxed_in": "r²SCAN+U+rVV10 (U = 2.7 eV on Mo)", "starting_structure": "a calculated one from the Alexandria database"}, "values": {"mean_charges_e": {"Rb": 0.88, "Cu": 0.83, "Mo": 1.53, "Br": -0.51}, "charges_of_unlike_sites_e": {"Br1": -0.62, "Br2": -0.49, "Br3": -0.47, "Br4": -0.46}, "mean_basin_volumes_Å3": {"Rb": 30.3, "Cu": 12.6, "Mo": 15.2, "Br": 35.0}}, "ground_state": {"method": "r²SCAN+U+rVV10", "program": "our DFT code", "energy_above_hull_meV_per_atom": 45, "magnetic_order": "antiferromagnetic"}, "notes_on_the_results": {"notes": ["The basins leave out 3% of the cell, where the density is under 0.001 electrons per bohr³.", "The remaining notes are on the crystal's structure and ground state.", "The crystal's relaxation moved far from the starting structure.", "The gap in r²SCAN+U+rVV10 may be too narrow, but a U on Mo or W can also open a gap in a crystal that is really a metal."]}, "run_times": {"this_property": ["Our DFT code, r²SCAN+U+rVV10 single point with Bader charges (24 atoms, 72 k-points, spin-polarised): 2.2 min on 16 vCPUs (Intel Xeon)."]}}